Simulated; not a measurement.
{"formula": "MgCdGe2As4", "space_group": "I-4", "property": "point defect", "of": {"defect": "V on Mg's site"}, "method": {"name": "r²SCAN+rVV10 supercell at one k-point, searched from several starting structures in PBEsol, corrected for its size, and set against HSE06's band edges", "program": "VASP 6.6.1, with our DFT code for the band edges and the permittivity, and pydefect 0.10.1 for the correction", "known_error": "Twenty-nine levels of Ti to Cu, nearly all in tetrahedral semiconductors, were 0.2 eV from measured ones on average, but both in gaps of over 3.5 eV were 0.8 too high; formation energies were 0.5 eV off for Schottky and Frenkel pairs, nearly all in halides, and a like calculation of neutral oxygen vacancies was 0.8 eV off."}, "notes": ["Charges from +3 to −3 were calculated, in a supercell of 48 atoms whose images lie 10.9 Å apart. There, at one mean-value k-point, away from Γ, VASP relaxed 36 defect structures with PBEsol, and then, with r²SCAN+rVV10, the best at each charge that the defect held. A relaxation stops, often at its first step in the second functional, once it is predicted to gain under 4 meV more in the first or 8 meV in the second, and that gain is counted. One that runs out of steps may have up to 50 meV left. The size correction (after Kumagai and Oba) uses a static permittivity of 13.7 to 13.9 by axis.", "Only the nearest neighbours are listed, so longer bonds may be left out."], "caution": "Some of these results are doubtful; see the notes after them.", "structure": {"cell": {"a": 5.949, "c": 11.142}, "sites": [["Mg", "2a", 0, 0, 0], ["Cd", "2c", 0, 0.5, 0.25], ["Ge", "2b", 0, 0, 0.5], ["Ge", "2d", 0, 0.5, 0.75], ["As", "8g", 0.2232, 0.2532, 0.6232]], "relaxed_in": "r²SCAN+rVV10", "starting_structure": "a calculated one from the Open Quantum Materials Database"}, "values": {"host_band_gap_eV": 1.11, "stable_charges": [1, 0], "further_charges_may_be_stable": true, "transition_levels": [{"charges": "+1/0", "above_valence_band_eV": 0.61, "below_conduction_band_eV": 0.5}], "formation_energy_with_fermi_level_at_valence_band_top_eV": {"+2": 1.19, "+1": 0.71, "0": 1.32, "-1": 2.74, "-2": 4.49}, "formation_energy_with_fermi_level_in_mid_gap_eV": 1.27, "growth_for_these_energies": {"favours_the_defect": "most", "chemical_potentials_from_elements_at_0_K_eV": {"V": -1.27, "Mg": -1.26}, "in_equilibrium_with": ["the phases into which the crystal would decompose, in its place", "solid GeAs₂ from the Materials Project", "solid GeAs from the Materials Project", "solid Mg₃As₂ from the Materials Project", "solid VAs from the Materials Project"]}, "unpaired_electrons": {"+1": 2, "0": 3}, "capture_of_a_carrier": {"charge_before": 0, "captures": "hole", "zero_phonon_line_eV": 0.61, "relaxation_energy_eV": 0.19, "mean_phonon_energy_meV": 19, "huang_rhys_factor": 10.2, "classical_barrier_to_nonradiative_capture_eV": 0.23, "emission_peak_if_radiative_eV": 0.42, "emission_width_at_300_K_eV": 0.24}}, "ground_state": {"method": "r²SCAN+rVV10", "program": "our DFT code", "energy_above_hull_meV_per_atom": 6, "magnetic_order": "none"}, "notes_on_the_results": {"notes": ["Aligned by the mean electrostatic potential, HSE06's valence-band top lies 0.16 eV below r²SCAN+rVV10's, and its conduction-band bottom 0.18 eV above r²SCAN+rVV10's, whose gap is 0.78 eV with the supercell's settings. Unless it is said below, a deep level stays put while those edges move, so its depth changes by that edge's shift.", "No negative state was found to be stable in the gap (though the crossing (0/−1) lies only 0.31 eV inside the conduction band).", "At a charge of +1, with two unpaired electrons and 86% of the atoms' spin on one V, it has 4 As at 2.49 Å, where Mg had 4 As at 2.60 Å. At a charge of 0, with three unpaired electrons and 87% of the atoms' spin on one V, it has 4 As at 2.48 to 2.53 Å, where Mg had 4 As at 2.60 Å.", "These energies put the crystal 6 meV per atom above its competing phases of other formulas, which is within the functional's error, so it is taken as level with them, which narrows the chemical potentials' range or fixes them.", "At a charge of 0 the defect can capture a hole from the valence-band top, which frees 0.61 eV. The atoms then move, by 3.9 amu^½ Å in mass-weighted distance, and give 0.19 eV to phonons, so the emission peaks at 0.42 eV. Of that relaxation, 0.03 eV is the correction for the cell's size, mostly for the ions' polarisation beyond it. The motion and its forces are only those within the cell. By the forces that set off that motion, the phonons' mean energy is 19 meV, and so the Huang–Rhys factor is 10. That makes the band 0.14 eV wide at half its height in the cold, and 0.24 eV at 300 K. The two states' parabolas cross 0.23 eV up, which is the classical barrier to capture without light. Any error in HSE06's gap passes into these energies. Stiff modes rule the phonons' mean energy, so the Huang–Rhys factor is a lower bound. This isn't the light of a transition within V's own d or f shells, which wasn't calculated. In our tests in GaN, this method's emission peaks were 0.15 to 0.9 eV too low.", "Where V has a partly filled d or f shell, its levels are less sure, since r²SCAN misplaces such a shell. At a charge of +3 a state with two unpaired electrons lay lowest in PBEsol, but had some of its charge in a band. So the one that was kept, with no unpaired electrons, may be an excited state, and that charge more stable than it seems.", "With the Fermi level at the valence-band top, the formation energy is 2.07 eV at a charge of +3 and 6.73 eV at −3. By these runs those charges are never stable, and in a larger cell the defect may not keep them.", "The remaining notes are on the crystal's structure and ground state.", "At its size, the gap in r²SCAN+rVV10 is typically 20 to 40% too narrow, by our tests, and can be under half the real one."]}, "run_times": {"this_property": ["Our DFT code, r²SCAN single point, 2 runs (8 atoms): 10 s (4×4×4 k-mesh) and 13 s (200 k-points) on 4 vCPUs.", "Our DFT code, r²SCAN single point with band energies, 3 runs (8 atoms): from 9 s (128 k-points, bands at 3 k-points) to 23 s (128 k-points, bands at 97 k-points) on 4 vCPUs, summing to 45 s.", "Our DFT code, HSE06 single point with band energies (8 atoms, 75 k-points, bands at 2 k-points): 60 s on 16 vCPUs (AMD EPYC).", "Our DFT code, r²SCAN DFPT Γ-point phonons, permittivity and Born charges with their ground state (8 atoms, 200 k-points, further k-points of its own for the field's response): 2.7 min on 16 vCPUs (AMD EPYC).", "pydefect, finite-size charge corrections, 45 runs: 2 to 3 s each on 4 vCPUs, summing to 2.1 min.", "Its runs, timed or not, include those on the perfect crystal, and any on an element, but not those behind its hull of competing phases."]}}